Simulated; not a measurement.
{"formula": "BaPt2S4", "space_group": "P2_1/m", "property": "Seebeck coefficient against doping and temperature", "of": {"carriers": "holes"}, "method": {"name": "Boltzmann equation at a constant relaxation time, on HSE06's bands with spin–orbit coupling, as our own script fitted them to its levels and r²SCAN's", "program": "The DFT code and BoltzTraP2 26.3.1", "known_error": "In our only tests with gaps over 1 eV in r²SCAN, on three oxides and TiCoSb, whose gaps reach 2.2 eV, it fell short of all 14 measured coefficients, typically by a third."}, "notes": ["BoltzTraP2 interpolated the bands from 268 k-points that symmetry leaves distinct, and misses further points near the edges by about 1 meV.", "Each mass is that of one parabolic band with as many holes and the same conductivity or Seebeck coefficient.", "The values without an axis are for grains of all orientations side by side. In so low a symmetry the axes are the conductivity's principal ones, which are found anew at each doping and temperature.", "While one sign of carrier conducts, the coefficient depends on how the relaxation time changes with energy, and not on its length. The second set of values has scattering in proportion to the density of states, which in doped crystals missed measurements by more, nearly always falling short, and sometimes had the wrong sign.", "The highest power factor is sought among the dopings of 10¹⁷ to 10²¹ per cm³ that give the coefficient the carriers' own sign, and leave the Fermi level within 0.5 eV of the gap.", "Doping only moves the Fermi level in the static crystal's bands, which is crude at 10²¹ per cm³. Phonon drag and polarons are left out, and whether the crystal can be so doped or so heated isn't calculated.", "The remaining notes are on the crystal's structure and ground state.", "The gap in r²SCAN is typically 20 to 30% too narrow, by our tests."], "structure": {"cell": {"a": 6.868, "b": 6.919, "c": 7.087, "beta": 109.72}, "sites": [["Ba", "2e", 0.2799, 0.25, 0.4939], ["Pt", "2a", 0, 0, 0], ["Pt", "2e", 0.5094, 0.25, 0.005], ["S", "2e", 0.0162, 0.25, 0.7861], ["S", "2e", 0.7877, 0.25, 0.5028], ["S", "4f", 0.3605, 0.0037, 0.1334]], "relaxed_in": "r²SCAN", "starting_structure": "a guess, made by putting other elements into another crystal's structure, and relaxing or resizing it with learned potentials"}, "values": {"net_doping_per_cm3": [1e+18, 1e+19, 1e+20, 1e+21], "seebeck_coefficient_microvolt_per_K": {"300 K": [669, 470, 273, 88], "600 K": [731, 532, 334, 139], "900 K": [764, 566, 367, 170]}, "seebeck_coefficient_with_scattering_by_density_of_states_microvolt_per_K": {"300 K": [645, 447, 250, 62], "600 K": [700, 502, 304, 105], "900 K": [733, 535, 336, 138]}, "seebeck_coefficient_by_axis_microvolt_per_K": {"best conducting": {"300 K": [676, 478, 281, 97], "600 K": [738, 540, 341, 144], "900 K": [767, 568, 370, 170]}, "second": {"300 K": [662, 464, 267, 83], "600 K": [732, 534, 336, 146], "900 K": [774, 576, 378, 185]}, "third": {"300 K": [664, 466, 268, 78], "600 K": [716, 518, 319, 120], "900 K": [745, 547, 348, 148]}}, "conductivity_over_relaxation_time_1e18_per_ohm_m_s": {"300 K": [0.016, 0.16, 1.6, 15], "600 K": [0.014, 0.14, 1.4, 12], "900 K": [0.011, 0.11, 1.1, 10]}, "conductivity_over_relaxation_time_by_axis_1e18_per_ohm_m_s": {"best conducting": {"300 K": [0.019, 0.19, 2.0, 20], "600 K": [0.018, 0.18, 1.8, 17], "900 K": [0.015, 0.15, 1.5, 14]}, "second": {"300 K": [0.015, 0.15, 1.5, 13], "600 K": [0.013, 0.13, 1.3, 11], "900 K": [0.011, 0.11, 1.1, 9.7]}, "third": {"300 K": [0.013, 0.13, 1.3, 11], "600 K": [0.011, 0.1, 1.0, 8.7], "900 K": [0.0079, 0.079, 0.78, 6.6]}}, "fermi_level_below_the_valence_band_top_eV": {"300 K": [-0.14, -0.08, -0.02, 0.08], "600 K": [-0.34, -0.22, -0.09, 0.05], "900 K": [-0.55, -0.37, -0.19, 0.01]}, "conductivity_mass_in_electron_masses": {"300 K": [1.8, 1.8, 1.8, 1.9], "600 K": [2.0, 2.0, 2.1, 2.3], "900 K": [2.5, 2.5, 2.5, 2.8]}, "seebeck_mass_in_electron_masses": {"300 K": [3.9, 3.9, 3.8, 3.1], "600 K": [3.1, 3.1, 3.1, 2.7], "900 K": [2.7, 2.7, 2.7, 2.5]}, "highest_power_factor_over_relaxation_time_1e10_W_per_m_K2_s": {"300 K": 15, "600 K": 25, "900 K": 29}, "doping_at_that_power_factor_per_cm3": {"300 K": 4e+20, "600 K": 6e+20, "900 K": 8e+20}, "seebeck_coefficient_at_that_power_factor_microvolt_per_K": {"300 K": 167, "600 K": 180, "900 K": 189}, "gap_of_these_bands_eV": 2.12}, "ground_state": {"method": "r²SCAN", "program": "dft", "energy_above_hull_meV_per_atom": 0, "magnetic_order": "none"}, "notes_on_the_results": {"notes": ["The bands are r²SCAN's, corrected by a fit to HSE06's own levels at 36 k-points. Near the edges the fit misses a point that is left out of it by about 6 meV, on average.", "The bands have a gap of 2.12 eV, against a gap of 1.43 eV in r²SCAN with spin–orbit coupling.", "Within 0.3 eV of their top, the valence bands have maxima at a point near k = (0.32, 0.25, 0.1) (2 valleys) and at Γ (one valley, 0.17 eV lower). Here k is in the reciprocal axes of the conventional cell. Valleys with a barrier of under 15 meV between them count as one."]}, "run_times": {"this_property": ["r²SCAN+SOC single point with band energies, 7 runs (14 atoms, 36 k-points): from 15 s (bands at 35 k-points) to 51 s (bands at 81 k-points) on 16 vCPUs, summing to 3.1 min.", "Gaussian-process model of a hybrid's correction to the bands, 3 runs: 2 s each on 4 vCPUs (AMD EPYC), summing to 6 s.", "HSE06+SOC single point with band energies, 2 runs (14 atoms, 12 k-points, light settings): 77 s (bands at 12 k-points) and 2.2 min (bands at 18 k-points) on 16 vCPUs (AMD EPYC).", "BoltzTraP2, band interpolation and Boltzmann transport (14 atoms, 12 bands, 268 irreducible k-points): 6 s on 4 vCPUs (AMD EPYC).", "BoltzTraP2, band interpolation and search for valleys (14 atoms, 12 bands, 268 irreducible k-points): 4 s on 4 vCPUs (AMD EPYC).", "Together these used 1.8 vCPU-hours."]}}